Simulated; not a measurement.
{"formula": "Mg3Ir2Ga7", "space_group": "C2/c", "property": "relaxed structure and formation energy", "method": {"name": "r²SCAN", "program": "dft", "known_error": "On alloys and other crystals with few anions or none in our tests, it missed measured formation enthalpies by 0.05 eV per atom and volumes by 1.5% on average. Its competing phases and elements may have used any of our builds. Put on one zero, their energies agreed within 0.13 meV per atom in nine of ten, but about one magnetic run in fifty ended in another state."}, "notes": ["A learned potential took the relaxation's first steps, and DFT finished it. No distortion of lower symmetry was looked for, except any that an order of spins or orbitals brings, so the crystal may be unstable against one.", "The values with spin–orbit coupling rest on a further run, with no atom moved. All the others leave it out.", "The hull is built from a list of measured and predicted phases of these elements, in the same method. Most of those were relaxed by a learned potential and then loosely by DFT, which in a few left the potential's cell as it was.", "In our tests the cohesive energies of 22 transition metals missed by 0.4 eV per atom on average, and a compound carries its elements' errors in proportion.", "The states at the Fermi level are averaged over about 0.1 eV.", "A label such as Mg1 counts that element's sites, in the structure's order.", "The formation energy is relative to hcp Mg, fcc Ir and α-Ga.", "Our list of phases has no other structure of this formula, so none was compared."], "values": {"formation_energy_eV_per_atom": -0.401, "energy_above_hull_meV_per_atom": 6, "cohesive_energy_eV_per_atom": 3.67, "band_gap_eV": 0.0, "states_at_fermi_level_per_eV_per_atom": 0.34, "unenhanced_sommerfeld_coefficient_mJ_per_K2_per_mol_of_atoms": 0.8, "density_g_per_cm3": 7.49, "volume_Å3_per_atom": 17.46, "magnetic_order": "none", "formation_energy_with_spin_orbit_eV_per_atom": -0.393, "band_gap_with_spin_orbit_eV": 0.0, "states_at_fermi_level_with_spin_orbit_per_eV_per_atom": 0.34, "dimensions_of_bonding": 3, "is_polar": false, "nearest_neighbours_Å": {"Ir–Ga": 2.45, "Mg–Ir": 2.68}, "neighbours": {"Mg1": "2 Ir at 2.70 Å, 9 Ga at 2.88 to 3.46 Å and 4 Mg (2 at 3.40 and 2 at 3.48 Å)", "Mg2": "2 Ir at 2.68 and 2.72 Å, 9 Ga at 2.86 to 3.35 Å and 3 Mg (1 at 3.40, 1 at 3.48 and 1 at 3.57 Å)", "Ir": "6 Ga at 2.45 to 2.66 Å, 3 Mg (1 at 2.68, 1 at 2.70 and 1 at 2.72 Å) and 1 Ir at 2.91 Å", "Ga1": "2 Ir at 2.45 Å (156° apart), 6 Ga (2 at 2.82, 2 at 2.83 and 2 at 2.95 Å) and 3 Mg (2 at 3.35 and 1 at 3.46 Å)", "Ga2": "2 Ir at 2.57 and 2.58 Å, 6 Ga at 2.67 to 3.24 Å and 4 Mg at 2.97 to 3.20 Å", "Ga3": "2 Ir at 2.56 and 2.66 Å, 5 Ga at 2.61 to 3.07 Å and 4 Mg at 2.86 to 3.27 Å", "Ga4": "1 Ir at 2.51 Å, 5 Ga (4 at 2.52 to 2.82 and 1 at 3.24 Å) and 4 Mg at 2.88 to 2.97 Å"}, "lowest_mixture_of_other_formulas": [{"formula": "MgIrGa2", "space_group": "P2_1/c", "share_of_atoms": 0.638, "formation_energy_eV_per_atom": -0.549, "structure_is_by_analogy": true}, {"formula": "Mg2Ga5", "space_group": "I4/mmm", "share_of_atoms": 0.317, "formation_energy_eV_per_atom": -0.137, "structure_is_from": "the Materials Project"}, {"formula": "Ir3Ga16", "space_group": "Ccce", "share_of_atoms": 0.045, "formation_energy_eV_per_atom": -0.278, "structure_is_by_analogy": true}], "energy_above_that_mixture_meV_per_atom": 6}, "structure": {"cell": {"a": 9.2, "b": 9.512, "c": 9.592, "beta": 93.37}, "sites": [["Mg", "4e", 0, 0.1419, 0.25], ["Mg", "8f", 0.1888, 0.4463, 0.3052], ["Ir", "8f", 0.2453, 0.2757, 0.8503], ["Ga", "4e", 0, 0.7782, 0.25], ["Ga", "8f", 0.0576, 0.3716, 0.0165], ["Ga", "8f", 0.1233, 0.0589, 0.9738], ["Ga", "8f", 0.2233, 0.3361, 0.5951]], "relaxed_in": "r²SCAN", "before_relaxation": {"source": "a guess, made by putting other elements into another crystal's structure, and relaxing or resizing it with learned potentials", "space_group": "C2/c", "cell": {"a": 9.23, "b": 9.573, "c": 9.646, "beta": 92.88}, "sites": [["Mg", "4e", 0, 0.1586, 0.25], ["Mg", "8f", 0.2034, 0.4475, 0.3052], ["Ir", "8f", 0.243, 0.2755, 0.8503], ["Ga", "4e", 0, 0.7581, 0.25], ["Ga", "8f", 0.0655, 0.3808, 0.0217], ["Ga", "8f", 0.1199, 0.0631, 0.974], ["Ga", "8f", 0.2283, 0.3369, 0.593]]}}, "notes_on_the_results": {"notes": ["No lower state came from starting with parallel or opposed spins."]}, "run_times": {"relaxation_and_ground_state": ["The learned potential PET-MAD, first guess at the structure, which DFT may not use (24 atoms): 17 s on 4 vCPUs (AMD EPYC).", "r²SCAN single point, 10 runs: from 11 s to 64 s (both of those: 24 atoms, 96 k-points, spin-polarised, light settings) on 16 vCPUs, summing to 5.1 min.", "r²SCAN relaxation (24 atoms, 96 k-points, 8 steps): 45 s on 16 vCPUs (Intel Xeon).", "r²SCAN single point with band energies (24 atoms, 108 k-points, bands at 161 k-points): 55 s on 16 vCPUs (Intel Xeon).", "r²SCAN single point with density of states (24 atoms, 45 k-points, 360-point k-mesh for the density of states): 31 s on 16 vCPUs (Intel Xeon).", "r²SCAN+SOC single point with density of states (24 atoms, 45 k-points, 360-point k-mesh for the density of states): 64 s on 16 vCPUs (AMD EPYC).", "Together these used 2.2 vCPU-hours."]}}